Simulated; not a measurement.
{"formula": "Ag3PO4", "space_group": "Pmn2_1", "property": "electric field gradients and quadrupole couplings", "method": {"name": "r²SCAN", "program": "dft", "known_error": "In our tests on 74 crystals, 83 quadrupole couplings of various elements lay typically 10% from the measured ones, and within 25% four times in five, though small ones can be far off."}, "notes": ["The gradients are for atoms at rest. Vzz is the tensor's principal value of largest size. A coupling is the size of eQVzz/h, for the isotope's tabulated quadrupole moment Q (Stone, IAEA, INDC(NDS)-0833, 2021). A site's number counts its element's sites in the structure's order.", "The remaining notes are on the crystal's structure and ground state.", "r²SCAN puts Cu's and Ag's filled d levels too high, so such a compound's gap is typically 0.8 to 1.5 eV too narrow, and can close."], "caution": "Some of these results are doubtful; see the notes after them.", "structure": {"cell": {"a": 6.737, "b": 6.17, "c": 5.415}, "sites": [["Ag", "2a", 0, 0.1896, 0], ["Ag", "4b", 0.2128, 0.2924, 0.4663], ["P", "2a", 0, 0.7933, 0.4612], ["O", "2a", 0, 0.0129, 0.5976], ["O", "2a", 0, 0.8275, 0.179], ["O", "4b", 0.1872, 0.6629, 0.5385]], "relaxed_in": "r²SCAN", "starting_structure": "a calculated one from the Open Quantum Materials Database"}, "values": {"sites": {"Ag1": {"Vzz_1e21_V_per_m2": 6.69, "asymmetry": 0.9}, "Ag2": {"Vzz_1e21_V_per_m2": -4.82, "asymmetry": 0.26}, "P": {"Vzz_1e21_V_per_m2": -0.6, "asymmetry": 0.29}, "O1": {"Vzz_1e21_V_per_m2": 9.36, "asymmetry": 0.15, "Vzz_axis": "towards a neighbouring P", "isotope": "17O", "quadrupole_coupling_size_MHz": 5.8, "highest_NQR_line_MHz": 1.73}, "O2": {"Vzz_1e21_V_per_m2": 8.25, "asymmetry": 0.07, "Vzz_axis": "towards a neighbouring P", "isotope": "17O", "quadrupole_coupling_size_MHz": 5.11, "highest_NQR_line_MHz": 1.53}, "O3": {"Vzz_1e21_V_per_m2": 8.42, "asymmetry": 0.41, "Vzz_axis": "towards a neighbouring P", "isotope": "17O", "quadrupole_coupling_size_MHz": 5.21, "highest_NQR_line_MHz": 1.52}}}, "ground_state": {"method": "r²SCAN", "program": "dft", "energy_above_hull_meV_per_atom": 24, "magnetic_order": "none"}, "notes_on_the_results": {"notes": ["By Löwdin's projections, O1's p orbital along the axis of Vzz holds 1.57 electrons, and the two across it 1.79 each on average; O2's p orbital along the axis of Vzz holds 1.58 electrons, and the two across it 1.79 each on average; O3's p orbital along the axis of Vzz holds 1.57 electrons, and the two across it 1.79 each on average. These counts move charge from anions to cations, so they compare only between sites with like neighbours, and to about 0.03 electron. In our tests such counts followed large changes of a gradient, but not always those of about 10%.", "Where the asymmetry is near 1, Vzz's sign and axis say little.", "The remaining notes are on the crystal's structure and ground state.", "The crystal lies 24 meV per atom above another structure of this formula, one built by analogy with a form of Ag₃VO₄, in space group C2/c.", "Another structure of this formula, a measured one (COD 1007043) in space group P-43n, lies 12 meV per atom below the crystal."]}, "run_times": {"this_property": ["r²SCAN single point with electric field gradients (16 atoms, 160 k-points): 25 s on 4 vCPUs (AMD EPYC).", "r²SCAN single point (16 atoms, 160 k-points): 34 s on 4 vCPUs (AMD EPYC).", "Together these used 3.9 vCPU-minutes."]}}